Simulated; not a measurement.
{"formula": "CeFeI6", "space_group": "P-31m", "property": "magnetocrystalline anisotropy and orbital moments", "method": {"name": "r²SCAN with spin–orbit coupling, by second variation with a local stand-in for r²SCAN's exchange–correlation kernel in the spins' response", "program": "dft", "known_error": "On insulators with first-row d³ or high-spin d⁵ ions in our tests, it missed the measured anisotropy by up to 0.35 meV per magnetic atom."}, "notes": ["These values belong to the calculated collinear order, which may well not be the real one, and another order would have others.", "Orbital moments are means over a site's atoms, within atomic spheres, in second variation, and positive where parallel to the atom's spin.", "None of the insulators with first-row d³ or high-spin d⁵ ions that we set against measurement had a measured anisotropy over 0.3 meV per magnetic atom. Where the calculated one was larger, PBE and r²SCAN have differed by as much as a factor of two or three.", "The finest k-mesh has 192 points, with 334 empty bands and a smearing of 0.05 eV.", "The anisotropy is for 0 K, and includes the dipolar energy. We haven't tested the orbital moments against measurements.", "The remaining notes are on the crystal's structure and ground state.", "r²SCAN leaves the 4f electron of trivalent Ce at the Fermi level, which can make an insulator a metal. A partly filled 4f shell has several states in r²SCAN, and a calculation can end in one that is up to 0.1 eV per atom above the lowest.", "In our tests on five chlorides and bromides, the gap in r²SCAN with a U was up to 1.5 eV too narrow.", "r²SCAN+U+rVV10 can choose the wrong magnetic order, or give one to a crystal that really has none."], "caution": "The crystal's structure or ground state is in some doubt; see the notes after the results.", "structure": {"cell": {"a": 7.257, "c": 6.972}, "sites": [["Ce", "1a", 0, 0, 0], ["Fe", "1b", 0, 0, 0.5], ["I", "6k", 0.3253, 0, 0.2674]], "relaxed_in": "r²SCAN+U+rVV10 (U = 2.5 eV on Fe)", "starting_structure": "a calculated one from the Alexandria database"}, "values": {"anisotropy_constant_MJ_per_m3": 0.86, "anisotropy_energy_meV_per_magnetic_atom": 1.7, "easy_axis": "[0.03 0 1]", "hard_axis": "[120]", "direction_is_clear_of_the_known_error": true, "orbital_moments_μB": {"spins along [0.03 0 1]": {"Ce": -0.086, "Fe": 0.07, "I": 0.007}, "spins along [1 0 −0.03]": {"Ce": -0.14, "Fe": 0.088, "I": 0.009}}}, "ground_state": {"method": "r²SCAN+U+rVV10", "program": "dft", "energy_above_hull_meV_per_atom": 45, "magnetic_order": "antiferromagnetic"}, "notes_on_the_results": {"notes": ["In the calculated order, spins are parallel out to 6.97 Å, and opposed in 2/3 of the Fe–Fe pairs at 7.26 Å and in 2/3 at 10.06 Å. The real crystal's pattern can be another.", "Spin–orbit coupling is added to the collinear state by second variation. In r²SCAN the spin moments within atomic spheres are Ce ±0.30, Fe ±3.62, I ±0.07 μB. This calculation leaves out the U, so its moments and gap differ from the ground state's. Without spin–orbit coupling, and on a rough k-mesh, the gap is about 0.6 eV.", "The easiest direction is [0.03 0 1]. Spins along [1 0 −0.03] cost 1.70 meV per magnetic atom more, and along [120], the hardest, 1.80. The barrier between the first two is K = 0.86 MJ/m³. The order has less symmetry than the crystal, and this is for the domain whose spins are reversed by the shortest step along [110] and kept by that along a.", "In meV per magnetic atom, the energy along [1 0 −0.03] less that along [0.03 0 1] is made of +1.71 from spin–orbit coupling in second variation and −0.01 from the dipolar fields of every atom's moment, an anion's too (without a sample's shape). Half the change in each element's spin–orbit energy is Ce +1.20, Fe −0.59, I +1.06. That splits what two elements cause together equally between them, and would add up to the first part if second order were exact.", "The remaining notes are on the crystal's structure and ground state.", "The crystal's relaxation began in space group C2/m with 8 atoms in the primitive cell, and ended within 0.03 Å of the higher symmetry of space group P-31m.", "Its Ce comes out tetravalent, with no moment, which is doubtful in a compound without N, O, F or Cl: in our tests Ce was trivalent in all 30 such compounds that had a gap and a measured structure, though most of their formulas ask for that. So the real crystal, if it exists, may have moments on Ce, and then a narrower gap or none, whatever the method's usual error."]}, "run_times": {"this_property": ["r²SCAN single point with force-theorem magnetic anisotropy, 2 runs (16 atoms, 24 k-points, spin-polarised): 4.8 min and 5.4 min (192-point k-mesh for the non-self-consistent bands) on 16 vCPUs.", "pymatgen, Ewald sums of magnetic dipoles: 1 s on 4 vCPUs (AMD EPYC).", "Together these used 2.7 vCPU-hours."]}}